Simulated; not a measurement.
{"subject": "Zn₂SnO₄ with Si on 6.25% of the Zn sites (1.5×10²¹ cm⁻³)", "series": ["Dopants on 6.25% of the Zn sites of Zn₂SnO₄ (1.5×10²¹ cm⁻³)", "Si on Zn in Zn₂SnO₄"], "host": {"name": "Zn₂SnO₄", "space_group": "P4_122", "conventional_vectors_ang": {"a": [6.133, 0.0, 0.0], "b": [0.0, 6.133, 0.0], "c": [0.0, 0.0, 8.615]}, "about": "Its lattice was relaxed beforehand in our DFT code, with r²SCAN. It's an inverse spinel with its octahedral Zn and Sn ordered.", "conduction_edge_at": "Γ", "valence_edge_at": "0.56 of the way from Γ to Z"}, "cell": {"about": "One neutral dopant in a periodic cell with the undoped lattice, so the dopants form an ordered array, all of them substitutional, with no pairs, clusters or compensating defects. It doesn't show whether so much can be dissolved, or how much of it would be active in a real sample. In particular, one neutral dopant can't form a negative DX centre by taking another's electron.", "formula": "Zn15Sn8O32Si", "nearest_dopants_apart_ang": 8.7, "vectors_ang": [[6.133, 6.133, 0.0], [-6.133, 6.133, 0.0], [0.0, 6.133, 8.615]]}, "structure": {"method": "r²SCAN in VASP 6.6.1 (our patched build), on a k-mesh of 3×3×3, through Γ, with our own optimiser. PBEsol first relaxed 12 starts with no symmetry in a cell of 56 atoms: the dopant on each of the 2 distinct sites, and on the best one or two, with its neighbours moved out or in, with a bond broken in either of two ways, and shaken. r²SCAN then relaxed the lowest few there, each with the symmetry that it nearly had, and the best once more with no symmetry and a bond stretched. That search was repeated in a cell of 28 atoms, where free electrons cost more, and its best form, if new, was tried too. A form with less symmetry is taken only if it's lower by about 0.03 eV. In r²SCAN, a dopant whose valence differs from the replaced atom's began with a moment, and unless one is given lost it, or was lower without it. A hybrid's own relaxation, which wasn't run, might trap a carrier that this leaves free.", "known_error": "The search can miss a lower form for a dopant with two or more spare electrons. ", "site": "Zn 4c, beside 4 O", "point_group": "2", "keeps_the_site's_symmetry": true, "dopant's_move_ang": 0.02, "bonds_ang": ["O 1.660", "O 1.660", "O 1.676", "O 1.676"], "the_replaced_atom's_bonds_ang": ["O 1.973", "O 1.973", "O 2.016", "O 2.016"], "atoms_near_the_dopant_ang": ["Si 0.000 0.000 0.000", "O 0.025 -1.405 0.883", "O -1.405 0.025 -0.883", "O 1.319 0.073 -1.031", "O 0.073 1.319 1.031", "Sn -2.959 1.486 -1.033", "Sn 1.486 -2.959 1.034", "O -1.575 2.967 -0.964", "O 2.967 -1.575 0.964", "Zn -2.929 -1.583 -1.083", "Zn -1.583 -2.929 1.083", "Sn 1.440 -0.148 -3.225", "Sn -0.148 1.440 3.225", "O 2.985 1.642 1.000", "O 1.642 2.985 -1.000", "O 1.348 -0.046 3.334", "O -0.046 1.348 -3.334", "O -1.519 -0.059 3.298", "O -0.059 -1.519 -3.297", "Sn 3.145 1.513 -1.058", "Sn 1.513 3.145 1.058", "O -1.610 -3.116 -1.003", "O -3.116 -1.610 1.003", "Zn 2.976 0.001 2.153", "Zn 0.001 2.976 -2.153", "O -3.143 1.665 1.022", "O 1.665 -3.143 -1.022", "Zn -1.602 -0.187 -3.354", "Zn -0.187 -1.602 3.354", "Zn 3.255 -1.632 -1.109", "Zn -1.632 3.255 1.109", "Zn -3.138 -0.007 2.163", "Zn -0.007 -3.138 -2.163"], "other_forms": [{"energy_over_it_eV": 0.09, "site": "Zn 4a, beside 6 O", "point_group": "2", "keeps_the_site's_symmetry": true, "dopant's_move_ang": 0.08, "bonds_ang": ["O 1.797", "O 1.797", "O 1.825", "O 1.825", "O 1.887", "O 1.887"]}], "notes": ["Another site or form lies close, and the other methods might prefer it."]}, "lattice_strain": {"method": "r²SCAN in VASP 6.6.1 (our patched build): the doped cell's stress, less the undoped cell's and corrected for the plane waves' cutoff and the forces left on its atoms, over the host's stiffness. This is the strain that would free the cell, to first order, averaged over the dopant's orientations. It includes the free carriers' own effect. The bands below are at the undoped lattice, and the gap's further change is the undoped host's under this strain, in r²SCAN.", "known_error": "Against measured lattices, for 17 dopants in Si, Ge, diamond, GaAs, GaSb and two oxides, the median error in the strain over the dopants' density was 0.25 Å³, or 9%, with every sign right, which passed our check. In those oxides, Nb's in SrTiO₃ was 1% too large, and Sn's in In₂O₃ 37% too small. It has no layered host.", "mean_linear_strain_percent": 0.263, "by_axis_percent": {"across c": 0.253, "along c": 0.283}, "linear_strain_over_the_dopants'_density_ang3": 1.7, "gap's_further_change_eV": -0.033}, "bands": {"method": "Each method is a self-consistent run in VASP 6.6.1 (our patched build) on the structure above, with a Gaussian smearing of 0.08 eV and no spin–orbit coupling. Our own script unfolds its orbitals by projecting them on the host's Bloch states. A doped cell's band edge is where most of the weight of the host's edge state has gone, so the dopant's own states may lie in the gap beyond it. Where the dopant splits degenerate states, an edge or valley is the mean of those that fold onto one k-point of the cell. Changes are from the same cell with no dopant, and an edge's own shift is against the mean potential at the cores of the host's atoms beyond the dopant's neighbours. A share on an atom is that of the weight within all the atoms' spheres. Carriers count as free where over half of their orbital (or 35%, if that gives a whole number of them) lies on the host's few states nearest the edge, or nearly all on its nearest dozen, and the edge itself holds some. Two filled orbitals that share one such state evenly count as one. The plane waves reach 430 eV, with the PAW files O_GW, Si_GW, Sn_d and Zn_GW. The undoped host's Fermi surface for that many carriers comes from fine k-meshes of its primitive cell, in the same method, at 0 K, and gives the rigid bands' values. The unfolded band's shift and slope at one pair of k-points then give the values with the dopant, and those with the same carriers in a uniform background in its place. Those points lie away from the array's Bragg planes, on HSE06's surface for the nearest of 0.5, 1, 2 or 3 carriers in the cell. An ordered array also slows an orbital just by mixing in the host's states that it folds nearby, as a random alloy wouldn't. So the slope is divided by that which the same mixture of up to 14 of the nearest would have in the rigid bands. The Fermi level and the edges keep the array's repulsion between those states, except among nearly level ones, whose mean is taken. The optical mass is ne²/ε₀ωp², with ωp unscreened, so a measured plasma edge lies lower by about √ε∞. It has no enhancement by phonons. None of these functionals has the carriers' dynamical screening, which narrows a real doped crystal's gap, and only the hybrid has part of their exchange. The absorption edge is the lowest vertical transition that the carriers don't block, whether or not it's allowed, with no excitons or band tails. The band that holds no carriers is taken to shift as its edge does. The array folds host states near the conduction edge onto each other, and the dopant's self-consistent potential mixes them. The scattering potential is the root-mean-square matrix element between those that first become nearly level, about 1.69 eV from the edge and 0.81 Å⁻¹ apart, times the cell's volume. Where a second band is nearly level at the same wavevector, the mean includes the element with it too, which may be zero by symmetry. In the Born approximation the rate of scattering between them goes as its square. It isn't a mobility, and says nothing of scattering between other states. It's left out where the dopant mixes them strongly with further levels.", "known_error": "The masses missed our check against measured plasma energies: for 10 pairs of host and dopant, HSE06's median error was 32%, and the meta-GGAs' 19 to 34%. In HSE06, Mo in In₂O₃ got no mass, and counts as a miss. P in Ge was within 1%, Sn in In₂O₃ about 10% too light, C in GaAs 45% too heavy, and Nb in SrTiO₃ 65% too light. Two labs' masses for Al in ZnO themselves differ by a factor of 1.8. The rise of the absorption edge, or of the Fermi level over the valence edge, missed our check: for 10 donors in oxides and GaN, HSE06's was always above the measured one, by a median of 0.24 eV, or 82%, and the meta-GGAs' by 0.23 to 0.29 eV. It had the right order in 39 of the 41 pairs of one lab's samples that differ by over 0.05 eV. The gap's narrowing by carriers missed our check: for Si in β-Ga₂O₃ and Zn in GaAs, HSE06 gave only about 12% of that inferred from measurements, and the meta-GGAs about 5%. In our tests on F in ZnO and Al in Si, a cutoff of 620 eV with finer grids moved the meta-GGAs' change of gap, Fermi level and mass by at most 1%. For Al in 54 atoms of Si, a finer k-mesh moved HSE06's by 3%, 1% and under 1%. The array's shape matters. For 147 dopants in two shapes of cell, scaled to one concentration, r²SCAN's change of gap differed by a median of 0.012 eV (28% of it), and for one in ten by over 0.04 eV, or more than its own size. Between two shapes of cell, for 120 donors and acceptors in r²SCAN, the dopant's effect on the Fermi level differed by a median of 0.006 eV (2% of its depth), and for one in ten by over 0.04 eV (9%). Its effect on the mass differed by under 4% of the mass for nine in ten. ", "HSE06, a screened hybrid": {"k_mesh": "2×2×2, shifted off Γ", "spin": "It was run without spin.", "outcome": "Each dopant gives 2 free electrons to the host's conduction band, or 3.1×10²¹ cm⁻³.", "undoped_gap_eV": 3.226, "gap_change_eV": -0.406, "conduction_edge": {"shift_eV": -0.457, "weight_kept_percent": 96, "on_the_dopant_percent": 1.5}, "valence_edge": {"shift_eV": -0.052, "weight_kept_percent": 82, "on_the_dopant_percent": 0.0, "split_between": [{"shift_eV": -0.498, "weight_percent": 9}, {"shift_eV": 0.028, "weight_percent": 66}]}, "free_electrons": {"with_the_dopant": {"fermi_level_above_the_conduction_edge_eV": 2.011, "fermi_level_above_the_valence_edge_eV": 4.832, "absorption_edge's_rise_eV": 1.602, "optical_mass_in_electron_masses": 0.557, "unscreened_plasma_energy_eV": 2.76}, "undoped_in_a_uniform_background": {"gap_change_eV": -0.282, "fermi_level_above_the_conduction_edge_eV": 2.069, "absorption_edge's_rise_eV": 1.784, "optical_mass_in_electron_masses": 0.53, "unscreened_plasma_energy_eV": 2.83}, "undoped_with_rigid_bands": {"fermi_level_above_the_conduction_edge_eV": 1.938, "absorption_edge's_rise_eV": 1.935, "optical_mass_in_electron_masses": 0.56, "optical_mass_by_axis": {"across c": 0.571, "along c": 0.54}, "unscreened_plasma_energy_eV": 2.76, "states_at_the_fermi_level_per_eV_cm3": 3.4e+21}}, "band_at_the_fermi_surface": {"slope_over_the_undoped_band's": 1.01, "with_only_the_seven_nearest_put_down_to_the_array": 1.0, "with_the_array's_own_slowing": 0.99, "weight_kept_percent": 93, "on_the_dopant_percent": 1.1, "mostly_in_its_shell": "s", "on_the_replaced_atom_when_undoped_percent": 1.6}, "scattering_potential_for_electrons_eV_ang3": 11.0}, "r²SCAN, a meta-GGA": {"k_mesh": "4×4×4, shifted off Γ", "spin": "It was run without spin.", "outcome": "Each dopant gives 2 free electrons to the host's conduction band, or 3.1×10²¹ cm⁻³.", "undoped_gap_eV": 2.006, "gap_change_eV": -0.138, "conduction_edge": {"shift_eV": -0.215, "weight_kept_percent": 96, "on_the_dopant_percent": 1.5}, "valence_edge": {"shift_eV": -0.077, "weight_kept_percent": 86, "on_the_dopant_percent": 0.0, "split_between": [{"shift_eV": -0.526, "weight_percent": 11}, {"shift_eV": 0.019, "weight_percent": 67}]}, "free_electrons": {"with_the_dopant": {"fermi_level_above_the_conduction_edge_eV": 1.877, "fermi_level_above_the_valence_edge_eV": 3.745, "absorption_edge's_rise_eV": 1.732, "optical_mass_in_electron_masses": 0.611, "unscreened_plasma_energy_eV": 2.64}, "undoped_in_a_uniform_background": {"gap_change_eV": -0.042, "fermi_level_above_the_conduction_edge_eV": 1.934, "absorption_edge's_rise_eV": 1.884, "optical_mass_in_electron_masses": 0.579, "unscreened_plasma_energy_eV": 2.71}, "undoped_with_rigid_bands": {"fermi_level_above_the_conduction_edge_eV": 1.912, "absorption_edge's_rise_eV": 1.904, "optical_mass_in_electron_masses": 0.584, "optical_mass_by_axis": {"across c": 0.594, "along c": 0.564}, "unscreened_plasma_energy_eV": 2.7, "states_at_the_fermi_level_per_eV_cm3": 3.6e+21}, "rigid_bands'_change_with_spin_orbit_coupling": {"fermi_level's_depth_eV": -0.001, "optical_mass_percent": 0}}, "band_at_the_fermi_surface": {"slope_over_the_undoped_band's": 0.96, "with_only_the_seven_nearest_put_down_to_the_array": 0.95, "with_the_array's_own_slowing": 0.94, "weight_kept_percent": 93, "on_the_dopant_percent": 1.1, "mostly_in_its_shell": "s", "on_the_replaced_atom_when_undoped_percent": 1.7}, "scattering_potential_for_electrons_eV_ang3": 4.0}, "TASK, a meta-GGA made for band gaps": {"k_mesh": "4×4×4, shifted off Γ", "spin": "It was run without spin.", "outcome": "Each dopant gives 2 free electrons to the host's conduction band, or 3.1×10²¹ cm⁻³.", "undoped_gap_eV": 2.892, "gap_change_eV": -0.211, "conduction_edge": {"shift_eV": -0.297, "weight_kept_percent": 96, "on_the_dopant_percent": 1.5}, "valence_edge": {"shift_eV": -0.086, "weight_kept_percent": 86, "on_the_dopant_percent": 0.0, "split_between": [{"shift_eV": -0.557, "weight_percent": 11}, {"shift_eV": 0.014, "weight_percent": 67}]}, "free_electrons": {"with_the_dopant": {"fermi_level_above_the_conduction_edge_eV": 1.769, "fermi_level_above_the_valence_edge_eV": 4.45, "absorption_edge's_rise_eV": 1.548, "optical_mass_in_electron_masses": 0.638, "unscreened_plasma_energy_eV": 2.58}, "undoped_in_a_uniform_background": {"gap_change_eV": -0.104, "fermi_level_above_the_conduction_edge_eV": 1.841, "absorption_edge's_rise_eV": 1.726, "optical_mass_in_electron_masses": 0.6, "unscreened_plasma_energy_eV": 2.66}, "undoped_with_rigid_bands": {"fermi_level_above_the_conduction_edge_eV": 1.801, "absorption_edge's_rise_eV": 1.791, "optical_mass_in_electron_masses": 0.612, "optical_mass_by_axis": {"across c": 0.628, "along c": 0.583}, "unscreened_plasma_energy_eV": 2.64, "states_at_the_fermi_level_per_eV_cm3": 3.8e+21}}, "band_at_the_fermi_surface": {"slope_over_the_undoped_band's": 0.96, "with_only_the_seven_nearest_put_down_to_the_array": 0.95, "with_the_array's_own_slowing": 0.94, "weight_kept_percent": 93, "on_the_dopant_percent": 1.1, "mostly_in_its_shell": "s", "on_the_replaced_atom_when_undoped_percent": 1.5}, "scattering_potential_for_electrons_eV_ang3": 9.0}, "LAK, a meta-GGA made for gaps and bonding": {"k_mesh": "4×4×4, shifted off Γ", "spin": "It was run without spin.", "outcome": "Each dopant gives 2 free electrons to the host's conduction band, or 3.1×10²¹ cm⁻³.", "undoped_gap_eV": 2.263, "gap_change_eV": -0.132, "conduction_edge": {"shift_eV": -0.205, "weight_kept_percent": 96, "on_the_dopant_percent": 1.5}, "valence_edge": {"shift_eV": -0.073, "weight_kept_percent": 86, "on_the_dopant_percent": 0.0, "split_between": [{"shift_eV": -0.527, "weight_percent": 11}, {"shift_eV": 0.025, "weight_percent": 66}]}, "free_electrons": {"with_the_dopant": {"fermi_level_above_the_conduction_edge_eV": 1.866, "fermi_level_above_the_valence_edge_eV": 3.997, "absorption_edge's_rise_eV": 1.728, "optical_mass_in_electron_masses": 0.593, "unscreened_plasma_energy_eV": 2.68}, "undoped_in_a_uniform_background": {"gap_change_eV": -0.019, "fermi_level_above_the_conduction_edge_eV": 1.916, "absorption_edge's_rise_eV": 1.891, "optical_mass_in_electron_masses": 0.563, "unscreened_plasma_energy_eV": 2.75}, "undoped_with_rigid_bands": {"fermi_level_above_the_conduction_edge_eV": 1.902, "absorption_edge's_rise_eV": 1.896, "optical_mass_in_electron_masses": 0.568, "optical_mass_by_axis": {"across c": 0.577, "along c": 0.55}, "unscreened_plasma_energy_eV": 2.74, "states_at_the_fermi_level_per_eV_cm3": 3.5e+21}}, "band_at_the_fermi_surface": {"slope_over_the_undoped_band's": 0.96, "with_only_the_seven_nearest_put_down_to_the_array": 0.96, "with_the_array's_own_slowing": 0.95, "weight_kept_percent": 94, "on_the_dopant_percent": 1.1, "mostly_in_its_shell": "s", "on_the_replaced_atom_when_undoped_percent": 1.8}, "scattering_potential_for_electrons_eV_ang3": 3.0}, "agreement": "The methods agree on the number of free carriers. At the undoped lattice the gap narrows in HSE06, r²SCAN, TASK and LAK. Against the rigid bands', the optical mass changes by no more than 8% in HSE06, r²SCAN, TASK and LAK."}, "run_times": ["PBEsol relaxation of a doped cell in VASP, 24 runs (28 to 56 atoms): 56 to 785 s each on 8 vCPUs (AMD EPYC, Intel Xeon).", "r²SCAN relaxation of a doped cell in VASP, 6 runs (28 to 56 atoms): 554 to 2,809 s each on 32 vCPUs (AMD EPYC, Intel Xeon).", "r²SCAN relaxation of a doped cell in VASP, 4 runs (28 atoms): 666 to 5,036 s each on 16 vCPUs (AMD EPYC, Intel Xeon).", "r²SCAN bands of the doped cell in VASP (56 atoms): 1,029 s on 32 vCPUs (AMD EPYC).", "r²SCAN stress of the doped cell in VASP (56 atoms): 1,003 s on 32 vCPUs (AMD EPYC).", "r²SCAN stress of the undoped cell in VASP (56 atoms): 788 s on 32 vCPUs (AMD EPYC).", "r²SCAN bands of the undoped cell in VASP (56 atoms): 685 s on 32 vCPUs (AMD EPYC).", "r²SCAN bands of the undoped cell with carriers in a uniform background in VASP (56 atoms): 603 s on 32 vCPUs (Intel Xeon).", "TASK bands of the doped cell in VASP (56 atoms): 1,188 s on 32 vCPUs (AMD EPYC).", "TASK bands of the undoped cell in VASP (56 atoms): 606 s on 32 vCPUs (AMD EPYC).", "TASK bands of the undoped cell with carriers in a uniform background in VASP (56 atoms): 508 s on 32 vCPUs (AMD EPYC).", "LAK bands of the doped cell in VASP (56 atoms): 706 s on 32 vCPUs (Intel Xeon).", "LAK bands of the undoped cell in VASP (56 atoms): 538 s on 32 vCPUs (Intel Xeon).", "LAK bands of the undoped cell with carriers in a uniform background in VASP (56 atoms): 512 s on 32 vCPUs (AMD EPYC).", "HSE06 bands of the doped cell in VASP (56 atoms): 5,534 s on 32 vCPUs (AMD EPYC).", "HSE06 bands of the undoped cell in VASP (56 atoms): 4,917 s on 32 vCPUs (AMD EPYC).", "HSE06 bands of the undoped cell with carriers in a uniform background in VASP (56 atoms): 4,991 s on 32 vCPUs (Intel Xeon)."]}